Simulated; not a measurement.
{"formula": "MgSc2HfS6", "space_group": "R3", "property": "Seebeck coefficient against doping and temperature", "of": {"carriers": "holes"}, "method": {"name": "Boltzmann equation at a constant relaxation time, on HSE06's bands with spin–orbit coupling, as our own script fitted them to its levels and r²SCAN's", "program": "The DFT code and BoltzTraP2 26.3.1", "known_error": "In our only tests with gaps over 1 eV in r²SCAN, on three oxides and TiCoSb, whose gaps reach 2.2 eV, it fell short of all 14 measured coefficients, typically by a third."}, "notes": ["BoltzTraP2 interpolated the bands from 354 k-points that symmetry leaves distinct, and misses further points near the edges by about 1 meV.", "Each mass is that of one parabolic band with as many holes and the same conductivity or Seebeck coefficient.", "The values without an axis are for grains of all orientations side by side.", "While one sign of carrier conducts, the coefficient depends on how the relaxation time changes with energy, and not on its length. The second set of values has scattering in proportion to the density of states, which in doped crystals missed measurements by more, nearly always falling short, and sometimes had the wrong sign.", "Doping only moves the Fermi level in the static crystal's bands, which is crude at 10²¹ per cm³. Phonon drag and polarons are left out, and whether the crystal can be so doped or so heated isn't calculated.", "The remaining notes are on the crystal's structure and ground state.", "The gap in r²SCAN is typically 20 to 30% too narrow, by our tests."], "caution": "Some of these results are doubtful; see the notes after them.", "values": {"net_doping_per_cm3": [1e+18, 1e+19, 1e+20, 1e+21], "seebeck_coefficient_microvolt_per_K": {"300 K": [459, 271, 129, 56], "600 K": [602, 406, 228, 105], "900 K": [687, 490, 300, 145]}, "seebeck_coefficient_with_scattering_by_density_of_states_microvolt_per_K": {"300 K": [366, 178, 52, 11], "600 K": [488, 293, 122, 22], "900 K": [568, 371, 184, 46]}, "seebeck_coefficient_by_axis_microvolt_per_K": {"a": {"300 K": [486, 297, 142, 53], "600 K": [617, 420, 236, 99], "900 K": [691, 494, 301, 138]}, "c": {"300 K": [433, 244, 109, 61], "600 K": [580, 385, 214, 115], "900 K": [680, 483, 297, 155]}}, "conductivity_over_relaxation_time_1e18_per_ohm_m_s": {"300 K": [0.039, 0.38, 3.1, 22], "600 K": [0.029, 0.29, 2.7, 20], "900 K": [0.023, 0.23, 2.2, 18]}, "conductivity_over_relaxation_time_by_axis_1e18_per_ohm_m_s": {"a": {"300 K": [0.029, 0.28, 2.8, 22], "600 K": [0.026, 0.26, 2.5, 20], "900 K": [0.021, 0.21, 2.1, 17]}, "c": {"300 K": [0.06, 0.56, 3.8, 23], "600 K": [0.037, 0.36, 3.1, 22], "900 K": [0.027, 0.27, 2.5, 20]}}, "fermi_level_below_the_valence_band_top_eV": {"300 K": [-0.07, -0.01, 0.08, 0.26], "600 K": [-0.22, -0.1, 0.04, 0.23], "900 K": [-0.4, -0.22, -0.03, 0.2]}, "conductivity_mass_in_electron_masses": {"300 K": [0.72, 0.75, 0.9, 1.3], "600 K": [0.96, 0.97, 1.0, 1.4], "900 K": [1.2, 1.2, 1.3, 1.6]}, "seebeck_mass_in_electron_masses": {"300 K": [0.76, 0.8, 1.1, 1.9], "600 K": [1.2, 1.2, 1.3, 1.9], "900 K": [1.5, 1.5, 1.6, 1.9]}, "highest_power_factor_over_relaxation_time_1e10_W_per_m_K2_s": {"300 K": 6.9, "600 K": 22, "900 K": 37}, "doping_at_that_power_factor_per_cm3": {"300 K": 1e+21, "600 K": 1e+21, "900 K": 1e+21}, "seebeck_coefficient_at_that_power_factor_microvolt_per_K": {"300 K": 57, "600 K": 105, "900 K": 145}, "with_a_coefficient_of_at_least_100_microvolt_per_K": {"highest_power_factor_over_relaxation_time_1e10_W_per_m_K2_s": {"300 K": 5.5}, "doping_at_that_power_factor_per_cm3": {"300 K": 2e+20}, "seebeck_coefficient_at_that_power_factor_microvolt_per_K": {"300 K": 100}}, "gap_of_these_bands_eV": 2.6}, "structure": {"cell": {"a": 6.434, "c": 17.585}, "sites": [["Mg", "3a", 0, 0, 0], ["Sc", "3a", 0, 0, 0.195], ["Sc", "3a", 0, 0, 0.6977], ["Hf", "3a", 0, 0, 0.5061], ["S", "9b", 0.009, 0.3179, 0.1008], ["S", "9b", 0.0296, 0.6725, 0.2673]], "relaxed_in": "r²SCAN", "starting_structure": "a calculated one from the Alexandria database"}, "ground_state": {"method": "r²SCAN", "program": "dft", "energy_above_hull_meV_per_atom": 51, "magnetic_order": "none"}, "notes_on_the_results": {"notes": ["The bands are r²SCAN's, corrected by a fit to HSE06's own levels at 36 k-points. Near the edges the fit misses a point that is left out of it by about 3 meV, on average.", "The bands have a gap of 2.60 eV, against a gap of 2.01 eV in r²SCAN with spin–orbit coupling.", "Within 0.3 eV of their top, the valence bands have maxima at Γ (one valley), at Γ (one valley, 0.06 eV lower) and at Γ (one valley, 0.18 eV lower).", "The highest power factor is sought among the dopings of 10¹⁷ to 10²¹ per cm³ that give the coefficient the carriers' own sign, and leave the Fermi level within 0.5 eV of the gap. At 600 and 900 K it is still rising at one of those limits. At 300 K its coefficient is under 100 μV/K in size, so the carriers' own conduction of heat would leave a poor thermoelectric."]}, "run_times": {"this_property": ["r²SCAN+SOC single point with band energies, 7 runs (10 atoms, 4×4×4 k-mesh): from 8 s (bands at 32 k-points) to 52 s (bands at 105 k-points) on 16 vCPUs, summing to 3.0 min.", "Gaussian-process model of a hybrid's correction to the bands, 3 runs: 3 to 4 s each on 4 vCPUs (Intel Xeon), summing to 10 s.", "HSE06+SOC single point with band energies, 2 runs (10 atoms, 25 k-points, light settings): 1.9 min (bands at 18 k-points) and 4.4 min (bands at 13 k-points) on 16 vCPUs.", "BoltzTraP2, band interpolation and Boltzmann transport (10 atoms, 20 bands, 354 irreducible k-points): 10 s on 4 vCPUs (Intel Xeon).", "BoltzTraP2, band interpolation and search for valleys (10 atoms, 20 bands, 354 irreducible k-points): 5 s on 4 vCPUs (Intel Xeon).", "Together these used 2.5 vCPU-hours."]}}